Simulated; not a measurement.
{"formula": "C8H10N4O2", "space_group": "P2_1/c", "property": "lattice thermal conductivity", "of": {"temperature_K": 600}, "method": {"name": "the phonons' Boltzmann equation with three-phonon, four-phonon and isotope scattering, and wave-like tunnelling between branches, on forces from r²SCAN+rVV10", "program": "The DFT code, phono3py 4.13 and FourPhonon 1.3, with our own scripts for the force constants", "known_error": "In our tests near 300 K, some in PBEsol, crystals that were too anharmonic for this method or had imaginary modes came out at 0.3 to 4 times the measured value."}, "notes": ["An element's sites are numbered in the order in which the structure lists them.", "Wavevectors q are in the reciprocal axes of the conventional cell.", "The remaining notes are on the crystal's structure and ground state.", "In a crystal of molecules, the gap in r²SCAN+rVV10 was typically 35 to 45% narrower than by G₀W₀ in our tests."], "caution": "Some of these results are doubtful; see the notes after them.", "structure": {"cell": {"a": 8.345, "b": 4.943, "c": 10.39, "beta": 109.51}, "sites": [["C", "4e", 0.0158, 0.1645, 0.3969], ["C", "4e", 0.1188, 0.7013, 0.0552], ["C", "4e", 0.1367, 0.5379, 0.9513], ["C", "4e", 0.2789, 0.5787, 0.8992], ["H", "4e", 0.0244, 0.2933, 0.315], ["H", "4e", 0.2103, 0.6415, 0.6003], ["H", "4e", 0.2799, 0.194, 0.8313], ["H", "4e", 0.423, 0.0932, 0.2999], ["H", "4e", 0.4305, 0.0458, 0.0681], ["O", "4e", 0.495, 0.6849, 0.3729], ["N", "4e", 0.3121, 0.1128, 0.3186], ["N", "4e", 0.3611, 0.6932, 0.4283]], "relaxed_in": "r²SCAN+rVV10", "starting_structure": "a measured one from the Crystallography Open Database"}, "values": {"conductivity_W_per_m_K": null}, "ground_state": {"method": "r²SCAN+rVV10", "program": "dft", "energy_above_hull_meV_per_atom": 283, "magnetic_order": "none"}, "notes_on_the_results": {"notes": ["The conductivity isn't settled, since the calculation gives its phonons a mean width of 25.8% of their frequencies, counting none as over 100%, which is too wide for the method, whose limit is 8%. That width may be the method's error, since the crystal has stiff bonds, with phonons up to 3584 cm⁻¹, and where such bonds swing, as in a molecular ion, this method can overstate four-phonon scattering. Without four-phonon scattering, whose calculated rates are unsure once they are so high, the mean width would be 4.0%. The fitted force constants give no imaginary phonon.", "Much of the heat would pass by tunnelling between modes, which this method overestimates in a crystal of weakly bound layers, chains or molecules. The solution itself came to 2.12 W/(m K), as a mean over directions. That and the figures below may be far off, and count as no values. In our tests, crystals that were too anharmonic mostly came out at 0.4 to 0.9 times their measured conductivities, but CuI at 4 times. The force constants were fitted to the forces in 70 randomly displaced supercells, with Born charges found by perturbation theory with r²SCAN.", "By direction, the solution came to 2.66 W/(m K) along a, 2.38 along b and 1.72 along c, and its principal values are 1.22, 2.38 and 2.77. The lowest lies 15° from the normal to a and b. The lowest isn't settled, since much of it is tunnelling between modes, which this method overestimates across weakly bound layers or chains. The middle principal value, 2.38, may be too high, since 92% of it is tunnelling between modes, which this method overestimates across weakly bound chains or molecules.", "The heat capacity is 3.05 MJ/(m³ K). In displacements as large as classical thermal motion's, the cubic forces are 17% of the harmonic ones. The strongest bonds set that figure, which says little of a loosely held atom. Over all the modes, most of which carry little heat, the phonons' widths are on average 25.8% of their frequencies, and would be 4.0% without four-phonon scattering. Four-phonon collisions make 37% of the scattering of those that carry the heat.", "Half of the heat is carried by phonons below 48 cm⁻¹, and nine tenths below 263, in a spectrum that reaches 3584 and whose widest gap runs from 1679 to 3172. Half is carried by free paths of over 2.6 nm, in modes that hold 0.49% of the heat capacity. Half is carried by phonons that are faster than 2.3 km/s, and half by those that live longer than 1.2 ps. These medians follow whichever modes still carry the heat, so more scattering can raise them.", "By frequency, in steps of 50 cm⁻¹ from zero, the shares of the heat are 53, 24, 5, 3, 2, 6, 0 and 2%, with 5% above 400. By branch, counted from the lowest at each wavevector, the first 6 carry 14, 24, 22, 3, 7 and 3%, and the other 138 together 27%.", "These are the 8 modes with the largest shares of the heat on this mesh of 105 wavevectors, each with its number of equivalent wavevectors, its frequency, speed and lifetime, and their joint share: branch 3 at q = (0, 0, 1/3), ×2, 42 cm⁻¹, 4.9 km/s, 2.5 ps, 10.4%; branch 2 at q = (1/5, 1/7, 0), ×4, 40 cm⁻¹, 3.2 km/s, 2.5 ps, 6.1%; branch 1 at q = (1/5, 1/7, 0), ×4, 25 cm⁻¹, 2.6 km/s, 3.6 ps, 5.9%; branch 5 at q = (1/5, 0, −1/3), ×2, 76 cm⁻¹, 4.9 km/s, 1.2 ps, 4.7%; branch 2 at q = (2/5, 0, −1/3), ×2, 38 cm⁻¹, 2.8 km/s, 5.0 ps, 4.5%; branch 3 at q = (1/5, 0, 0), ×2, 48 cm⁻¹, 3.9 km/s, 2.1 ps, 3.8%; branch 2 at q = (1/5, 0, 0), ×2, 24 cm⁻¹, 2.4 km/s, 3.5 ps, 2.4%; branch 2 at q = (1/5, 1/7, 1/3), ×4, 33 cm⁻¹, 2.2 km/s, 2.0 ps, 2.1%. The modes nearest Γ also stand for the longer waves that the mesh misses, so their shares, and those of the lowest frequencies, depend on the mesh. The four-phonon rates are sampled at random, so the lifetime and share of a mode that is scattered mostly that way can be far off.", "It would be 15% higher without four-phonon scattering, the same with one isotope of each element, and the same by relaxation times. Tunnelling between modes gives 89% of it, or 1.9 W/(m K), which is left out of the shares of the heat above. Our own correction for the longest sound waves, which phono3py's mesh samples poorly, gives 2% of the conductivity. In grains of 100 nm, whose walls scatter every phonon, it is 2.11 W/(m K), or 100% as much. That includes 1.9 W/(m K) of tunnelling, which was calculated again with the walls' scattering added to the modes' widths. Of the heat in those grains, tunnelling aside, half is carried below 49 cm⁻¹ and nine tenths below 266, and the lowest three branches carry 58%. Tunnelling isn't calculated again for the mean values without four-phonon scattering and with one isotope of each element, but is held at 1.9 W/(m K).", "By the fitted force constants, the lowest optical mode at Γ is 55 cm⁻¹, moving the atoms mostly along b, with 59% of its kinetic energy on C (17% on C2 and 16% on C1), 24% on N (13% on N2 and 10% on N1) and 12% on O; and the lowest mode of the waves that double the cell, at q = (1/2, 0, 0), is 30 cm⁻¹, with 38% of its kinetic energy on N (21% on N1 and 16% on N2), 31% on O and 23% on C (11% on C4). Under 40 cm⁻¹ the fit can be off by tens of cm⁻¹, and can hide a weak instability. A mode can be low because its atoms are heavy, so these shares needn't show which atom is held most loosely.", "At 600 K its phonons are strongly damped. Heat then also shifts their frequencies, which is left out, and can change the value by a third or more. The widths and the four-phonon share may be too high, and the conductivity too low, since the crystal has stiff bonds, with phonons up to 3584 cm⁻¹, and where such bonds swing, as in a molecular ion, this method can overstate four-phonon scattering. Hydrogen's zero-point motion is large, and its effect on the force constants is left out. In our test, r²SCAN gave LiH 1.5 times its measured conductivity, and NaH 3 times a pressed pellet's.", "In its harmonic spectrum, by frozen waves, a mode at Γ or on the zone's boundary is too soft, beside the calculation's noise, to be sure of its frequency or that it's real.", "The remaining notes are on the crystal's structure and ground state.", "Its volume ends 6% smaller than in the measured structure from which it began. The calculation leaves out thermal and zero-point expansion."]}, "run_times": {"this_property": ["Drawing of randomly displaced supercells: 11 s on 4 vCPUs (Intel Xeon).", "r²SCAN+rVV10 single point, 74 runs: from 5 s (144 atoms, 4 k-points) to 44 s (240 atoms, 4 k-points) on 16 vCPUs, summing to 20 min.", "r²SCAN DFPT permittivity and Born charges with their ground state (48 atoms, 36 k-points, further k-points of its own for the field's response): 28 s on 16 vCPUs (Intel Xeon).", "phono3py and FourPhonon, phonon Boltzmann transport with three-phonon scattering and randomly sampled four-phonon processes, after a fit of force constants to given forces (48 atoms, 105 three-phonon q-points): 32 min on 16 vCPUs (AMD EPYC).", "Together these used 14 vCPU-hours."]}}